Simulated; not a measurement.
{"series": "Ir(hfac)(CO)2* + O* → Ir(CF3C(O)CC(CF3)O)(CO)2* + OH* (hfac is hexafluoroacetylacetonate, C5HO2F6) on Ir(111)", "what_changes": "the layer that covers the face", "about": "These values are gathered from the members' own records, and the series may have further members that aren't given here. A pair of members is compared in the methods that have both. The methods disagree on it if two put it in opposite orders, each by more than any stated margin, and it's otherwise too close to tell if one is within that margin. Signs are counted likewise. A percentage is null where the mean size is within the margin. Agreement between methods doesn't show that they're right.", "quantities": [{"quantity": "the top above the reactants, in eV", "methods_and_checks": ["Plane-wave PAW DFT. rev-vdW-DF2 made the structures and vibrations, from starts that learned potentials proposed, and r²SCAN+rVV10, optB88-vdW and RPBE are single points on those structures. optB88-vdW is close kin to rev-vdW-DF2, so their agreement shows little. RPBE has no dispersion, so it binds large fragments too weakly, to the slab and to each other. A star marks what is adsorbed. Energies are electronic, with no zero-point energy unless they say so. PET-MAD ran with D3 dispersion. A covered cell keeps its whole layer, and no barrier to getting through that is counted. Against 15 barriers of small molecules on Ru, Rh, Ir and NiAl, derived from measurements (three are those of functionals that match molecular beams, one of them RPBE), the mean absolute error was 0.41 eV (46% of the mean size) in rev-vdW-DF2, 0.50 (55%) in r²SCAN+rVV10, 0.35 (39%) in optB88-vdW and 0.16 (18%) in RPBE. On average rev-vdW-DF2 put the 7 from the gas 0.56 eV (77%) too low, the 5 splittings on the surface 0.29 eV (31%) too low and the 3 recombinations 0.28 eV (22%) too high. In rev-vdW-DF2, 29 differences between them of over 0.2 eV (0.87 on average) were 58% off, and 86% had the right sign. So rev-vdW-DF2 missed our pass mark (0.2 eV and 25%, with differences under 50% off and 85% right in sign). RPBE met it. Trends between faces are barely tested. No measured case had a halogen, a precursor or a large ligand, or was on Mo or a silicide. That check is of clean faces. Among spectators only two values were checked, water's binding among O on Ru and CO's barrier to burning among O on Rh (with 0.44 of a layer, against the measured 0.5), and the mean absolute error was 0.18 eV (20% of the mean size) in rev-vdW-DF2, 0.33 (37%) in r²SCAN+rVV10, 0.18 (21%) in optB88-vdW and 0.27 (30%) in RPBE. These are too few for a pass."], "members": [{"member": "none", "rev-vdW-DF2": 1.55, "r²SCAN+rVV10": 1.66, "optB88-vdW": 1.59, "RPBE": 1.62}, {"member": "O*, 8 in the cell, or 5.0 a nm²", "rev-vdW-DF2": 1.87, "r²SCAN+rVV10": 1.85, "optB88-vdW": 2.01, "RPBE": 2.79}], "agreement": {"margin": 0.05, "all methods but RPBE": {"on_each_member's_sign": {"agree": 2, "disagree": 0}, "on_each_pair's_order": {"agree": 1, "disagree": 0}}, "all methods": {"on_each_member's_sign": {"agree": 2, "disagree": 0}, "on_each_pair's_order": {"agree": 1, "disagree": 0}}, "r²SCAN+rVV10 against rev-vdW-DF2": {"on_each_member's_sign": {"agree": 2, "disagree": 0}, "on_each_pair's_order": {"agree": 1, "disagree": 0}, "mean_difference": 0.045, "mean_absolute_difference_as_percent_of_the_mean_size": 3.8, "mean_absolute_difference_in_changes_between_members_as_percent_of_their_mean_size": 40.6}, "optB88-vdW against rev-vdW-DF2": {"on_each_member's_sign": {"agree": 2, "disagree": 0}, "on_each_pair's_order": {"agree": 1, "disagree": 0}, "mean_difference": 0.09, "mean_absolute_difference_as_percent_of_the_mean_size": 5.3, "mean_absolute_difference_in_changes_between_members_as_percent_of_their_mean_size": 31.2}, "RPBE against rev-vdW-DF2": {"on_each_member's_sign": {"agree": 2, "disagree": 0}, "on_each_pair's_order": {"agree": 1, "disagree": 0}, "mean_difference": 0.495, "mean_absolute_difference_as_percent_of_the_mean_size": 28.9, "mean_absolute_difference_in_changes_between_members_as_percent_of_their_mean_size": 265.6}}}]}